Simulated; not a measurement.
{"formula": "BiInF4", "space_group": "I4_1/amd", "property": "phonon spectrum", "method": {"name": "harmonic phonons by finite displacements in r²SCAN", "program": "Our DFT code for the forces and phonopy 4.13 for the interpolation, with our own scripts for the force constants and sums", "known_error": "In our tests of r²SCAN, 11 of 136 crystals with a measured structure had an imaginary mode, and in 7 crystals whose lowest mode was at 20i to 73i cm⁻¹, VASP's lay within 9 cm⁻¹ of it."}, "notes": ["The force constants are from frozen waves at 4 distinct wavevectors, on a superlattice that is at least 12 Å across.", "The LO–TO splitting is from Born charges and ε∞ found by perturbation theory in our DFT code with r²SCAN.", "The zone's boundary is listed only where a wave doubles the cell.", "The dispersion's lines are in the reciprocal axes of the conventional cell, and run from Γ up to the wave that doubles the primitive cell. A point with * is interpolated, which is least sure for the lowest branches, and can make a real mode imaginary. At ζ = 0 the longitudinal modes have their shift for that direction.", "A negative frequency is an imaginary one.", "Wavevectors q are in the reciprocal axes of the conventional cell.", "The vibrations are calculated without spin–orbit coupling, which can shift them with such heavy atoms.", "The remaining notes are on the crystal's structure and ground state.", "Without spin–orbit coupling, the gap in r²SCAN of a compound of Pb, Bi or Po can be far wider than the real one, as it is in PbTe and Bi₂Te₃.", "With spin–orbit coupling a gap in r²SCAN is usually too narrow, so it needn't be nearer the real one than the gap without."], "caution": "Some of these results are doubtful; see the notes after them.", "values": {"has_imaginary_modes": true, "most_imaginary_frequency_cm-1": -139, "most_imaginary_at": "Γ", "highest_frequency_cm-1": 393, "optical_frequencies_at_gamma_cm-1": [-139, 29, 29, 36, 50, 50, 60, 62, 94, 99, 100, 100, 107, 107, 121, 121, 137, 141, 141, 142, 158, 158, 158, 173, 197, 197, 247, 281, 288, 317, 317, 370, 393], "frequencies_at_zone_boundary_cm-1": {"q = (0, 0, 1)": [-116, -116, 29, 29, 46, 46, 47, 47, 58, 58, 65, 65, 100, 100, 105, 105, 105, 105, 168, 168, 170, 170, 180, 180, 181, 181, 220, 220, 223, 223, 306, 306, 306, 306, 380, 380], "q = (1/2, 1/2, 0)": [-105, -105, 20, 20, 33, 33, 41, 41, 58, 58, 64, 64, 70, 70, 112, 112, 114, 114, 133, 133, 156, 156, 169, 169, 174, 174, 233, 233, 245, 245, 301, 301, 313, 313, 375, 375], "q = (1/2, 0, 1/2)": [-71, -66, -16, -14, 39, 42, 45, 45, 53, 59, 82, 92, 92, 98, 99, 108, 116, 121, 125, 128, 128, 155, 158, 163, 178, 212, 212, 217, 241, 250, 257, 318, 322, 329, 374, 385]}, "dispersion_cm-1": {"(ζ, 0, 0)": {"ζ = 0": [-139, 0, 0, 0, 29, 29, 36, 50, 60, 62, 90, 94, 99, 100, 100, 107, 107, 121, 137, 138, 141, 142, 158, 158, 159, 173, 195, 197, 247, 281, 288, 317, 317, 336, 370, 393], "ζ = 1/2*": [-97, -83, 29, 35, 37, 45, 45, 45, 59, 61, 80, 83, 84, 90, 102, 106, 113, 122, 129, 136, 142, 162, 167, 168, 179, 201, 214, 216, 233, 258, 264, 312, 322, 329, 371, 386], "ζ = 1": [-116, -116, 29, 29, 46, 46, 47, 47, 58, 58, 65, 65, 100, 100, 105, 105, 105, 105, 168, 168, 170, 170, 180, 180, 181, 181, 220, 220, 223, 223, 306, 306, 306, 306, 380, 380]}, "(ζ, ζ, 0)": {"ζ = 0": [-139, 0, 0, 0, 29, 29, 36, 50, 60, 62, 90, 94, 99, 100, 100, 107, 107, 121, 137, 138, 141, 142, 158, 158, 159, 173, 195, 197, 247, 281, 288, 317, 317, 336, 370, 393], "ζ = 1/4*": [-108, -68, -9, 7, 28, 37, 43, 52, 56, 62, 63, 79, 81, 92, 95, 103, 118, 126, 130, 131, 149, 150, 155, 162, 173, 179, 180, 237, 239, 268, 299, 314, 319, 322, 371, 387], "ζ = 1/2": [-105, -105, 20, 20, 33, 33, 41, 41, 58, 58, 64, 64, 70, 70, 112, 112, 114, 114, 133, 133, 156, 156, 169, 169, 174, 174, 233, 233, 245, 245, 301, 301, 313, 313, 375, 375]}, "(0, 0, ζ)": {"ζ = 0": [-49, 0, 0, 0, 29, 29, 36, 50, 50, 62, 72, 94, 99, 100, 100, 107, 107, 121, 121, 141, 141, 142, 158, 158, 159, 173, 197, 197, 247, 281, 288, 296, 317, 317, 370, 393], "ζ = 1/2*": [-84, -84, 25, 25, 25, 36, 49, 49, 57, 60, 60, 60, 90, 96, 105, 105, 114, 114, 130, 145, 156, 164, 164, 177, 177, 180, 207, 207, 222, 272, 296, 300, 311, 311, 377, 389], "ζ = 1": [-116, -116, 29, 29, 46, 46, 47, 47, 58, 58, 65, 65, 100, 100, 105, 105, 105, 105, 168, 168, 170, 170, 180, 180, 181, 181, 220, 220, 223, 223, 306, 306, 306, 306, 380, 380]}}, "density_of_states": {"bin_width_cm-1": 20, "percent_of_modes": [1, 6, 11, 6, 8, 9, 6, 7, 6, 4, 3, 3, 3, 2, 2, 6, 2, 0, 3, 2], "percent_imaginary": 7.5}, "mean_frequency_cm-1": null, "zero_point_energy_meV_per_atom": null, "vibrational_entropy_J_per_K_mol_atoms": null, "isochoric_heat_capacity_J_per_K_mol_atoms": null}, "structure": {"origin_choice": 2, "cell": {"a": 6.113, "c": 11.051}, "sites": [["Bi", "4a", 0, 0.75, 0.125], ["In", "4b", 0, 0.25, 0.375], ["F", "16f", 0.2036, 0, 0]], "relaxed_in": "r²SCAN", "starting_structure": "a calculated one from the Alexandria database"}, "ground_state": {"method": "r²SCAN", "program": "our DFT code", "energy_above_hull_meV_per_atom": 205, "magnetic_order": "none"}, "notes_on_the_results": {"notes": ["There are imaginary modes at 4 of the 4 wavevectors that were calculated. The lowest calculated mode is 139i cm⁻¹ at Γ. It has 90% of its kinetic energy on F. F moves furthest. So the crystal would distort at 0 K, unless zero-point motion prevents it. Heat can make such a structure stable, which harmonic phonons can't show.", "The optical frequencies at Γ are without the shift of the longitudinal modes, which takes none above the highest.", "The sums over the modes don't count as values, since they need every mode to be real. With every imaginary mode, which is 7.5% of all, taken as a real one of the same size, the sums over the zone give a mean frequency of 152 cm⁻¹, a zero-point energy of 28.2 meV per atom, and at 298 K an entropy of 40.0 and a heat capacity of 23.5 J/(K·mol of atoms). The lowest gap in the spectrum runs from 336 to 370 cm⁻¹."]}, "run_times": {"this_property": ["Our DFT code, r²SCAN single point (12 atoms, 128 k-points): 17 s on 4 vCPUs (Intel Xeon).", "Our DFT code, r²SCAN single point, 26 runs: from 9 s (12 atoms, 128 k-points) to 39 s (24 atoms, 64 k-points) on 16 vCPUs (Intel Xeon), summing to 9.0 min.", "Our DFT code, r²SCAN DFPT permittivity and Born charges with their ground state (12 atoms, 75 k-points, further k-points of its own for the field's response): 14 s on 16 vCPUs (Intel Xeon).", "phonopy, phonon spectrum and thermal properties from given force constants (12 atoms): 6 s on 4 vCPUs (Intel Xeon).", "phonopy, phonon density of states from given force constants (12 atoms): 3 s on 4 vCPUs (Intel Xeon).", "phonopy, phonon dispersion from given force constants (12 atoms): 2 s on 4 vCPUs (Intel Xeon).", "Together these used 2.5 vCPU-hours."]}}